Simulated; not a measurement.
{"conductor": "NbSi2 (C40)", "space_group": "P6_222 (180)", "shape": "a free-standing (0001) film", "atoms_in_the_bare_cut's_repeat": "Nb5Si10", "nominal_thickness_nm_at_r²SCAN's_lattice": 1.1, "series": ["The (0001) films of NbSi2 (C40)", "Conductors' bare films of about 1.15 nm in thickness"], "about": "The ballistic conductance counts the channels that are open along the current, with the atoms at rest. It's the most that this perfect periodic structure could pass, with ideal contacts, and isn't a resistivity: a real line conducts far less once it's longer than a mean free path, and roughness can scatter its surface's states most.", "method": "Plane-wave PAW DFT in VASP, in r²SCAN, PBEsol, RPBE and PBEsol+SOC, at 450 eV, with the datasets Si and Nb_pv, about 15 Å of vacuum and no dipole correction. The structure is r²SCAN's, and in PBEsol and RPBE it's scaled evenly to that method's own bulk volume, without being relaxed again. PBEsol+SOC adds spin–orbit coupling to PBEsol's converged potential, without further self-consistency. The self-consistent run, which gives the work function, has a Gaussian smearing of 0.06 eV, and k-points that span 60 Å or more. In its fixed potential we took the bands and their slopes at 777 k-points in r²SCAN, on a mesh that is 2 times as fine near the Fermi level. Our own script then continued each level linearly across its cell of that mesh, found the chemical potential at 300 K, and averaged the number of open channels over the electrons' energies. The bulk's values are calculated likewise, along the same direction. The nominal thickness is that of a layer that holds the conductor's atoms at the bulk's mean volume for an atom. The excess energy is at 0 K, over as much of the bulk crystal as its atoms make. 1 fΩ m² is 10⁻¹⁵ Ω m², and one quantum is 77.5 µS.", "structure_found_by": "It's a flat cut through the crystal. It keeps r²SCAN's bulk lattice along its plane, in the shortest repeat. PBEsol relaxed all its atoms, both as cut and from a shaken start with no symmetry. The shaken one ended no lower, to within 6 meV, so r²SCAN then relaxed the other. Longer repeats and other packings weren't searched, so it needn't be the lowest form, and a real film might reconstruct or break up. r²SCAN's relaxation has 0.1 eV of smearing, and k-points that span 40 Å or more. With those it also tried a start with parallel moments and one with mixed signs. No moment of 0.1 μB stayed that lowers the cell by 3 meV, so the final runs start with no spin.", "tests": "Our sums gave free electrons' exact conductance within 1% in one, two and three dimensions, but they can miscount at a node or a small gap, usually upwards, unless the mesh there is very fine. Several metals' bulk conductances are within about 1% of those that a second code, our DFT code, gave by another method, and CoSi's and CuAl2's within 3%. A finer mesh moved most tested bulks' by at most about 1%. In seven films, of Cu, Ru, Mo, NiAl, MoP, CoSi and NbAs, a cutoff of 600 eV, 5 Å more vacuum, denser k-points or a finer mesh for the bands moved r²SCAN's conductance by at most 1.1%, its excess energy by 0.4% and its work function by 0.03 eV (0.7%). ", "lab_check": "The conductance hasn't been checked against measurements. The work functions missed our check, on 24 clean faces of ten elements, in films of 1.5 nm or more, against Derry, Kern and Worth's recommended values (as arXiv:1902.07811 quotes them). On average r²SCAN's were 0.28 eV (5.9%) off, PBEsol's 0.20 eV (4.2%) and RPBE's 0.41 eV (8.7%), mostly too low, where our mark was 5%. Their changes between faces were 38 to 43% off, against a mark of 35%, though about 89% had the right sign.", "results": {"r²SCAN": {"ballistic_conductance_along": {"[11-20]": {"in_quanta_of_2e2_over_h_per_nm_of_width": 8.22, "per_area_of_the_cross_section_per_fOhm_m2": 0.58, "the_bulk's_per_fOhm_m2": 0.358, "over_the_bulk's": 1.62, "quanta_with_the_chemical_potential_shifted_by_eV": {"-0.2": 7.48, "-0.1": 7.81, "+0.1": 6.75, "+0.2": 6.59}, "conductivity_over_the_bulk's_if_all_states_had_one_lifetime": 1.09}, "[10-10]": {"in_quanta_of_2e2_over_h_per_nm_of_width": 7.67, "per_area_of_the_cross_section_per_fOhm_m2": 0.541, "the_bulk's_per_fOhm_m2": 0.344, "over_the_bulk's": 1.57, "quanta_with_the_chemical_potential_shifted_by_eV": {"-0.2": 7.46, "-0.1": 7.55, "+0.1": 6.62, "+0.2": 6.51}, "conductivity_over_the_bulk's_if_all_states_had_one_lifetime": 1.03}}, "density_of_states_at_the_chemical_potential_per_eV_and_atom_of_the_conductor": 0.892, "the_bulk's_density_of_states": 0.327, "work_function_eV": 4.06, "excess_energy_eV_per_atom": 0.399, "excess_energy_per_nominal_surface_J_m2": 2.39}, "PBEsol": {"lengths_scaled_by": 0.9958, "ballistic_conductance_along": {"[11-20]": {"in_quanta_of_2e2_over_h_per_nm_of_width": 8.18, "per_area_of_the_cross_section_per_fOhm_m2": 0.579, "the_bulk's_per_fOhm_m2": 0.36, "over_the_bulk's": 1.61, "quanta_with_the_chemical_potential_shifted_by_eV": {"-0.2": 7.43, "-0.1": 7.71, "+0.1": 6.91, "+0.2": 6.87}, "conductivity_over_the_bulk's_if_all_states_had_one_lifetime": 1.1}, "[10-10]": {"in_quanta_of_2e2_over_h_per_nm_of_width": 7.72, "per_area_of_the_cross_section_per_fOhm_m2": 0.547, "the_bulk's_per_fOhm_m2": 0.349, "over_the_bulk's": 1.57, "quanta_with_the_chemical_potential_shifted_by_eV": {"-0.2": 7.42, "-0.1": 7.51, "+0.1": 6.72, "+0.2": 6.63}, "conductivity_over_the_bulk's_if_all_states_had_one_lifetime": 1.05}}, "density_of_states_at_the_chemical_potential_per_eV_and_atom_of_the_conductor": 0.912, "the_bulk's_density_of_states": 0.353, "work_function_eV": 4.13, "excess_energy_eV_per_atom": 0.416, "excess_energy_per_nominal_surface_J_m2": 2.52}, "RPBE": {"lengths_scaled_by": 1.0076, "ballistic_conductance_along": {"[11-20]": {"in_quanta_of_2e2_over_h_per_nm_of_width": 8.08, "per_area_of_the_cross_section_per_fOhm_m2": 0.566, "the_bulk's_per_fOhm_m2": 0.354, "over_the_bulk's": 1.6, "quanta_with_the_chemical_potential_shifted_by_eV": {"-0.2": 7.29, "-0.1": 7.83, "+0.1": 7.02, "+0.2": 6.83}, "conductivity_over_the_bulk's_if_all_states_had_one_lifetime": 1.07}, "[10-10]": {"in_quanta_of_2e2_over_h_per_nm_of_width": 7.8, "per_area_of_the_cross_section_per_fOhm_m2": 0.546, "the_bulk's_per_fOhm_m2": 0.342, "over_the_bulk's": 1.6, "quanta_with_the_chemical_potential_shifted_by_eV": {"-0.2": 7.29, "-0.1": 7.71, "+0.1": 7.26, "+0.2": 6.64}, "conductivity_over_the_bulk's_if_all_states_had_one_lifetime": 1.04}}, "density_of_states_at_the_chemical_potential_per_eV_and_atom_of_the_conductor": 0.995, "the_bulk's_density_of_states": 0.365, "work_function_eV": 3.96, "excess_energy_eV_per_atom": 0.358, "excess_energy_per_nominal_surface_J_m2": 2.12}, "PBEsol+SOC": {"lengths_scaled_by": 0.9958, "ballistic_conductance_along": {"[11-20]": {"in_quanta_of_2e2_over_h_per_nm_of_width": 8.04, "per_area_of_the_cross_section_per_fOhm_m2": 0.57, "the_bulk's_per_fOhm_m2": 0.36, "over_the_bulk's": 1.58, "quanta_with_the_chemical_potential_shifted_by_eV": {"-0.2": 7.3, "-0.1": 7.58, "+0.1": 6.89, "+0.2": 6.82}, "conductivity_over_the_bulk's_if_all_states_had_one_lifetime": 1.07}, "[10-10]": {"in_quanta_of_2e2_over_h_per_nm_of_width": 7.57, "per_area_of_the_cross_section_per_fOhm_m2": 0.537, "the_bulk's_per_fOhm_m2": 0.349, "over_the_bulk's": 1.54, "quanta_with_the_chemical_potential_shifted_by_eV": {"-0.2": 7.36, "-0.1": 7.46, "+0.1": 6.65, "+0.2": 6.57}, "conductivity_over_the_bulk's_if_all_states_had_one_lifetime": 1.02}}, "density_of_states_at_the_chemical_potential_per_eV_and_atom_of_the_conductor": 0.902, "the_bulk's_density_of_states": 0.354}}, "agreement_on_the_conductance_per_area": {"[11-20]": {"range_across_methods_as_percent_of_their_mean": 2, "it_is": "above the bulk's in every method"}, "[10-10]": {"range_across_methods_as_percent_of_their_mean": 2, "it_is": "above the bulk's in every method"}}, "inside_the_film": {"about": "In r²SCAN.", "layers": 5, "spacings_of_the_top_layers_in_the_bulk_and_here_A": [[2.196, 2.199], [2.196, 2.206], [2.196, 2.206]]}, "structure_in_r²SCAN": {"repeat_A": [[4.8062, 0.0, 0.0], [2.4031, 4.1623, 0.0]], "currents'_directions": {"[11-20]": [1.0, 0.0, 0.0], "[10-10]": [0.866, -0.5, 0.0]}, "atoms_A": [["Si", 7.204, 5.598, 7.471], ["Si", 2.409, 2.727, 7.471], ["Nb", 4.806, 4.162, 7.544], ["Si", 3.546, 3.52, 9.676], ["Si", 6.066, 4.804, 9.676], ["Nb", 1.202, 2.081, 9.731], ["Si", 3.544, 4.821, 11.9], ["Si", 6.069, 3.504, 11.9], ["Nb", 3.605, 2.081, 11.9], ["Si", 7.225, 5.473, 14.124], ["Si", 2.388, 2.851, 14.124], ["Nb", 4.806, 4.162, 14.069], ["Si", 3.644, 3.439, 16.329], ["Si", 5.969, 4.885, 16.329], ["Nb", 1.202, 2.081, 16.256]]}, "run_times": ["r²SCAN relaxation of a bulk crystal, in VASP, 2 runs (9 atoms): 94 to 308 s each on 16 vCPUs (AMD EPYC).", "r²SCAN bands of a bulk crystal, in VASP (9 atoms): 323 s on 32 vCPUs (AMD EPYC).", "PBEsol relaxation of a bulk crystal, in VASP, 2 runs (9 atoms): 70 to 167 s each on 16 vCPUs (AMD EPYC).", "PBEsol bands of a bulk crystal, in VASP (9 atoms): 148 s on 32 vCPUs (AMD EPYC).", "RPBE relaxation of a bulk crystal, in VASP, 2 runs (9 atoms): 39 to 211 s each on 16 vCPUs (AMD EPYC).", "RPBE bands of a bulk crystal, in VASP (9 atoms): 191 s on 32 vCPUs (Intel Xeon).", "PBEsol bands with spin–orbit coupling of a bulk crystal, in VASP (9 atoms): 907 s on 32 vCPUs (AMD EPYC).", "PBEsol relaxation of a film, in VASP, 2 runs (15 atoms): 457 to 677 s each on 16 vCPUs (AMD EPYC).", "r²SCAN relaxation of a film, in VASP (15 atoms): 1,209 s on 16 vCPUs (AMD EPYC).", "r²SCAN single point of a film, in VASP, 2 runs (15 atoms): 1,372 to 1,531 s each on 16 vCPUs (AMD EPYC).", "r²SCAN bands of a film, in VASP (15 atoms): 10,412 s on 16 vCPUs (AMD EPYC).", "r²SCAN single point of a bulk crystal, in VASP (9 atoms): 64 s on 16 vCPUs (AMD EPYC).", "PBEsol bands of a film, in VASP (15 atoms): 4,339 s on 16 vCPUs (AMD EPYC).", "PBEsol single point of a bulk crystal, in VASP (9 atoms): 87 s on 16 vCPUs (AMD EPYC).", "RPBE bands of a film, in VASP (15 atoms): 7,171 s on 16 vCPUs (AMD EPYC).", "RPBE single point of a bulk crystal, in VASP (9 atoms): 63 s on 16 vCPUs (AMD EPYC).", "PBEsol bands with spin–orbit coupling of a film, in VASP (15 atoms): 21,169 s on 16 vCPUs (AMD EPYC)."]}